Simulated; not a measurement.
{"fragment": "Ru(acac)2(CO)2", "formula": "RuC12H14O6", "covered_by": "CH3*, 7 in the cell, or 4.1 a nm²", "abbreviations": {"acac": "acetylacetonate, C5H7O2"}, "face": "Ru(10-15)", "about": "Part of a network of reactions for the thermal atomic layer deposition of Ru on itself. The slab was cut from the crystal at rev-vdW-DF2's lattice (a = 2.711, c = 4.276 Å), and is 7.2 Å thick, with its lowest 50% of atoms held. It has narrow (0001) terraces, between steps of both close-packed sorts. In rev-vdW-DF2's tests of this slab with Cl, CO and an adatom, a finer k-mesh than the energies' moved an energy of adsorption by up to 0.01 eV (0.6%), a wider cell (where the site was the same) by 0.01 eV (0.6%), and more held layers by 0.13 eV (7.0%), where the percentages are of those energies' mean size.", "method": "Plane-wave PAW DFT in our DFT code. rev-vdW-DF2 made the structures and vibrations, from starts that learned potentials proposed, and r²SCAN+rVV10, optB88-vdW and RPBE are single points on those structures. optB88-vdW is close kin to rev-vdW-DF2, so their agreement shows little. RPBE has no dispersion, so it binds large fragments too weakly, to the slab and to each other. A star marks what is adsorbed. Energies are electronic, with no zero-point energy unless they say so. PET-MAD ran with D3 dispersion. The slab is Ru100, with its lowest 50 atoms held, in a cell of 1.69 nm² by 27.5 Å, with a dipole correction. Its k-mesh is 2×2 shifted for structures and 2×2 shifted for energies, which are extrapolated from a Gaussian smearing of 0.2 eV. Each energy had a search for lower electronic states. rev-vdW-DF2's also tested for a magnet, and the other methods have spin only where it found one. In a bond or a structure the slab's atoms are marked (s) and the layer's (l), and z is from the slab's highest atom under the layer alone. Atoms count as bonded within 1.22 times the sum of their covalent radii plus 0.1 Å, and hollows of different stacking aren't told apart. Wavenumbers are with the slab held still, so by the reduced mass the stretch of a bond to one of its atoms is too low, by up to about half where that atom is much the lighter. The layer is held still too, so the stretch of a heavy atom's bond to one of its light atoms can be several times too low. The layer's copies are spectators, and whatever the equation names is added to them. Every structure has that same count, which stay whole on the slab but are arranged anew, and its energy is taken against the layer alone, as its own search arranged it, which needn't be the lowest way. What is added can squeeze the spectators into the rest of a small cell, which can cost more than on a wide face at this coverage. Only a metal atom that is added, bare or in a complex, may bond to spectators, and not if one of its ligands is their like. Any other bond to one counts as another species, and so as another step. Whether such a layer would form, or last at a process's temperature, isn't tested here.", "the_layer_alone_in_rev-vdW-DF2": {"copies_by_their_bonds": {"C to 2 Ru; H to 1 Ru": 2, "C to 2 Ru": 2, "C to 3 Ru": 2, "C to 1 Ru": 1}}, "known_errors": ["Against 9 binding energies of H, O and small molecules on Ru, Rh and Ir, derived from measurements, the mean absolute error was 0.33 eV (29% of the mean size) in rev-vdW-DF2, 0.49 (43%) in r²SCAN+rVV10, 0.33 (29%) in optB88-vdW and 0.29 (25%) in RPBE. In rev-vdW-DF2, all of them were too strong. RPBE's error is mostly that of NH₃ and two alkanes, which it binds too weakly or not at all. In rev-vdW-DF2, 7 differences between them of over 0.2 eV (0.61 on average) were 25% off, and 100% had the right sign. So rev-vdW-DF2 missed our pass mark (0.2 eV and 25%, with differences under 50% off and 85% right in sign). Trends between faces are barely tested. No measured case had a halogen, a precursor or a large ligand, or was on Mo or a compound.", "In all 26 whole reactions that were checked against tabulated enthalpies (of metal halides, carbonyls and RuO₄), all four methods put the way from the gaseous precursor to the film too far uphill, by a mean 1.6 to 1.9 eV a molecule (47% to 57% of the mean size). Their spread doesn't show this error, and how it's shared among the steps is unknown.", "That check is of clean faces. Among spectators only two values were checked, water's binding among O on Ru and CO's barrier to burning among O on Rh (with 0.44 of a layer, against the measured 0.5), and the mean absolute error was 0.18 eV (20% of the mean size) in rev-vdW-DF2, 0.33 (37%) in r²SCAN+rVV10, 0.18 (21%) in optB88-vdW and 0.27 (30%) in RPBE. These are too few for a pass.", "A lower arrangement may exist. A fragment that is no step's reactant has seldom had such a start.", "Of 161 random states and tops on covered faces, a search twice as long from another seed found one lower by over 0.1 eV for 29 (18%), by 1.12 eV at most, and only a higher one for 25. It found one for 1 of the 2 that had none.", "In 14 random cases with no spin in the narrower cells, VASP's r²SCAN+rVV10 gave the saddles' heights over their two ends within 0.008 eV of this program's on average (1.0% of their mean size), and 0.04 eV at worst."], "search": "The learned potential PET-MAD relaxed 56 starts, and then 104 changes to the lowest. The starts brought the free molecule down onto the layer or into a hole in it, or took its poses from the clean face, so a lower form may lie behind a barrier. One more had DFT's state on the clean face, held while the spectators settled. Another learned potential relaxed the lowest again. DFT relaxed 6 of the proposed structures.", "reaction": "Ru(acac)2(CO)2(g) → Ru(acac)2(CO)2*", "its_energy_eV": {"covered": {"rev-vdW-DF2": -2.61, "r²SCAN+rVV10": -3.23, "optB88-vdW": -2.54, "RPBE": 1.52, "range": "4.75 eV, 192% of their mean size (0.69 eV without RPBE)", "signs": "differ, but only by RPBE's"}, "clean": {"rev-vdW-DF2": -3.62, "r²SCAN+rVV10": -4.27, "optB88-vdW": -3.53, "RPBE": -0.35}}, "rise_from_the_clean_face_eV": {"rev-vdW-DF2": 1.01, "r²SCAN+rVV10": 1.04, "optB88-vdW": 0.99, "RPBE": 1.87, "range": "0.88 eV, 72% of their mean size (0.05 eV without RPBE)", "signs": "agree"}, "in_rev-vdW-DF2": {"bonded": "Ru to 2 Ru; C to 1 Ru (×3); O to 1 Ru (×3); C to 3 Ru", "bonded_on_the_clean_face": "Ru to 2 Ru; C to 1 Ru (×3); O to 1 Ru (×3); C to 3 Ru", "bonds_to_the_slab_Å": {"Ru1–Ru(s)": [2.76, 2.83], "C6–Ru(s)": [2.13], "O7–Ru(s)": [2.1], "C8–Ru(s)": [2.23], "C30–Ru(s)": [2.08, 2.09, 2.28], "O31–Ru(s)": [2.11], "C32–Ru(s)": [1.96], "O33–Ru(s)": [2.12]}, "own_bonds_Å": {"C2–C6": 1.51, "Ru1–O7": 2.08, "C6–O7": 1.37, "C6–C8": 1.49, "C8–C10": 1.46, "C10–C11": 1.5, "Ru1–O15": 2.18, "C10–O15": 1.26, "C16–C20": 1.51, "Ru1–O21": 2.06, "C20–O21": 1.28, "C20–C22": 1.4, "C22–C24": 1.4, "C24–C25": 1.51, "Ru1–O29": 2.07, "C24–O29": 1.28, "Ru1–C30": 2.11, "C30–O31": 1.28, "Ru1–C32": 1.99, "C32–O33": 1.23}, "bader_charge_e": -1.41, "bader_charges_e": {"Ru1": 1.19, "C2": 0.03, "C6": 0.44, "O7": -0.98, "C8": -0.16, "C10": 0.82, "C11": 0.0, "O15": -1.09, "C16": 0.01, "C20": 0.75, "O21": -1.07, "C22": -0.04, "C24": 0.76, "C25": 0.02, "O29": -1.07, "C30": 0.32, "O31": -1.04, "C32": 0.57, "O33": -1.14}, "work_function_eV": {"the_layer_alone": 4.22, "with_it": 3.95}, "wavenumbers_cm-1": "38 47 56 76 86 92 98 98 108 117 121 137 158 165 168 195 209 218 230 236 239 255 259 274 292 304 320 351 372 390 395 405 426 436 455 465 485 507 527 538 550 591 605 611 650 660 667 758 828 867 923 930 935 957 977 995 1000 1005 1008 1015 1017 1124 1181 1182 1212 1258 1259 1323 1331 1339 1344 1347 1393 1398 1407 1412 1417 1419 1420 1425 1444 1477 1499 1512 1542 2897 2924 2925 2942 2976 2980 2981 2983 3006 3011 3038 3048 3048 3111", "to_the_nearest_spectators_Å": ["H4–H(l) 2.15", "O7–H(l) 2.21", "H18–H(l) 2.60"], "structure_Å": "Ru1 0.00 0.00 1.81; C2 -1.99 -3.77 2.24; H3 -1.22 -4.55 2.10; H4 -2.95 -4.15 1.86; H5 -2.09 -3.56 3.32; C6 -1.63 -2.49 1.52; O7 -0.35 -2.05 1.71; C8 -2.68 -1.43 1.46; H9 -3.66 -1.83 1.18; C10 -2.73 -0.49 2.57; C11 -4.08 -0.02 3.03; H12 -4.74 0.13 2.15; H13 -3.99 0.92 3.59; H14 -4.55 -0.78 3.67; O15 -1.70 -0.06 3.16; C16 1.37 3.65 3.73; H17 0.40 4.02 4.10; H18 1.56 4.17 2.78; H19 2.15 3.89 4.46; C20 1.26 2.17 3.47; O21 0.48 1.89 2.49; C22 1.96 1.26 4.28; H23 2.60 1.67 5.05; C24 1.88 -0.14 4.17; C25 2.71 -1.01 5.08; H26 3.23 -0.43 5.85; H27 3.44 -1.56 4.47; H28 2.06 -1.76 5.56; O29 1.16 -0.78 3.34; C30 -1.29 1.35 0.83; O31 -2.08 2.11 1.50; C32 1.72 0.14 0.82; O33 2.80 0.49 1.30; Ru(s) 0.87 -0.42 -0.85; Ru(s) -1.79 -0.35 -0.27; Ru(s) -0.52 -2.65 -0.30; Ru(s) -0.46 1.95 -0.98; Ru(s) -3.12 2.07 -0.33; Ru(s) 4.14 1.30 -0.13; H(l) -3.04 -6.20 1.23; H(l) 1.16 -3.65 1.95; H(l) 1.89 6.50 1.68"}, "doubts": ["Some of these results are doubtful; see the notes after them."], "notes_on_the_results": {"doubts": ["In rev-vdW-DF2 1 of 5 starts of Ru(acac)2(CO)2* on the clean face didn't stay as they were. The lowest of those became Ru(acac)2(CO)* + CO*, 0.40 eV below the given state, which may be short-lived."]}, "run_times": ["a search for a fragment's layers with the learned potential PET-MAD (200 atoms): 6,377 s on 16 vCPUs (Intel Xeon).", "anneals by molecular dynamics, and relaxations with a learned potential, and not DFT (128 atoms): 103 s on one shared H100.", "relaxations with a learned potential, and not DFT, 2 runs (128 to 161 atoms): 2 s each on one shared H100.", "rev-vdW-DF2 relaxation of a slab in our DFT code, 10 runs (128 to 161 atoms): 196 to 3,067 s each on 16 vCPUs (AMD EPYC, Intel Xeon).", "rev-vdW-DF2 single point on a slab in our DFT code, with a search for lower electronic states, 7 runs (128 to 161 atoms): 173 to 2,056 s each on 16 vCPUs (AMD EPYC, Intel Xeon).", "a search for a fragment's poses with the learned potential PET-MAD (133 atoms): 3,093 s on 16 vCPUs (AMD EPYC).", "a search for a fragment's poses among spectators with the learned potential PET-MAD (161 atoms): 3,377 s on 16 vCPUs (AMD EPYC).", "a search for spectators' places around a held fragment with the learned potential PET-MAD (161 atoms): 445 s on 16 vCPUs (Intel Xeon).", "r²SCAN+rVV10 single point on a slab in our DFT code, with a search for lower electronic states, 4 runs (128 to 161 atoms): 428 to 937 s each on 16 vCPUs (AMD EPYC, Intel Xeon).", "optB88-vdW single point on a slab in our DFT code, with a search for lower electronic states, 4 runs (128 to 161 atoms): 128 to 288 s each on 16 vCPUs (Intel Xeon).", "RPBE single point on a slab in our DFT code, with a search for lower electronic states, 4 runs (128 to 161 atoms): 84 to 329 s each on 16 vCPUs (AMD EPYC, Intel Xeon).", "rev-vdW-DF2 force constants of an adsorbate by finite differences in our DFT code, 6 runs (161 atoms): 1,447 to 3,493 s each on 16 vCPUs (AMD EPYC, Intel Xeon).", "rev-vdW-DF2 relaxation with a molecule's height held in our DFT code, with the learned potential PET-MAD choosing the steps, 2 runs (161 atoms): 826 to 3,060 s each on 16 vCPUs (AMD EPYC, Intel Xeon)."]}